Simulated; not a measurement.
{"series": "Single impacts of Br at 25 eV on fluorinated monoclinic HfO₂(-111), with 18.3 F per nm², along the normal", "what_changes": "the aim", "about": "These values are gathered from the members' own records, and the series may have further members that aren't given here. A pair of members is compared in the methods that have both. The methods disagree on it if two put it in opposite orders, each by more than any stated margin, and it's otherwise too close to tell if one is within that margin. Signs are counted likewise. A percentage is null where the mean size is within the margin. Agreement between methods doesn't show that they're right.", "quantities": [{"quantity": "the share of its energy that the projectile takes away, in %", "methods_and_checks": ["Each value is from one trajectory of a neutral atom into a slab at rest, by Born–Oppenheimer dynamics in VASP in the functional that is named. It hasn't been checked against measurements. The periodic cells are small, which can change what leaves and the damage. Such cells were tested against much larger ones with Ar, on a learned potential. Where either cell lost an atom off its top, both lost as many in about 70%. The counts of broken bonds differed by 28% of their mean. Bonds are judged by distance."], "members": [{"member": "a point 0.1 Å from the highest Hf atom", "note": "In r²SCAN: The Br stays, and once relaxed lies 2.2 Å above the host's top, bonded to 1 Hf (2.57 Å). Knocked off the top: F. Once relaxed, atoms of the slab that have moved by over 1 Å: 1 F (it began 1.8 Å above the host's top), of which 1 took a like atom's place. The furthest move is 3.11 Å. Bonds between its remaining atoms that are broken: 1 Hf–F. New ones: 2 Hf–F (1.91 to 2.37 Å). Its own record lists a doubt.", "r²SCAN": 0.0}, {"member": "point 1 of an evenly scattered sequence", "note": "In r²SCAN: The Br is reflected, and keeps 1.57 eV (6.3% of its energy). Nothing else leaves within 371 fs. Once relaxed, atoms of the slab that have moved by over 1 Å: none. The furthest move is 0.68 Å. Bonds between its remaining atoms that are broken: 1 Hf–F. New ones: none. That is only a rearrangement, within 0.2 eV of the untouched slab's energy.", "r²SCAN": 6.3}]}, {"quantity": "the projectile's greatest depth beneath the host's highest atom, in Å", "methods_and_checks": ["Each value is from one trajectory of a neutral atom into a slab at rest, by Born–Oppenheimer dynamics in VASP in the functional that is named. It hasn't been checked against measurements."], "members": [{"member": "a point 0.1 Å from the highest Hf atom", "note": "Its own record lists a doubt.", "r²SCAN": -1.62}, {"member": "point 1 of an evenly scattered sequence", "r²SCAN": -0.36}]}, {"quantity": "the greatest kinetic energy of any of the slab's atoms, in eV", "methods_and_checks": ["Each value is from one trajectory of a neutral atom into a slab at rest, by Born–Oppenheimer dynamics in VASP in the functional that is named. It hasn't been checked against measurements."], "members": [{"member": "a point 0.1 Å from the highest Hf atom", "note": "Its own record lists a doubt.", "r²SCAN": 10.87}, {"member": "point 1 of an evenly scattered sequence", "r²SCAN": 3.86}]}, {"quantity": "the potential energy at the step with the greatest force on the projectile, in eV", "methods_and_checks": ["Single points in VASP on structures from one r²SCAN trajectory for each member, counted from the slab at rest and the projectile far away. All the methods share those structures, and what an impact leaves is partly chance, so their agreement doesn't make a jump between members a trend. No such energy has been checked against a measurement."], "members": [{"member": "a point 0.1 Å from the highest Hf atom", "note": "Its own record lists a doubt.", "r²SCAN": 10.56, "r²SCAN+rVV10": 10.27, "PBEsol": 9.68, "RPBE": 11.47}, {"member": "point 1 of an evenly scattered sequence", "r²SCAN": 11.48, "r²SCAN+rVV10": 11.17, "PBEsol": 10.38, "RPBE": 12.42}], "agreement": {"margin": 0.2, "all methods": {"on_each_member's_sign": {"agree": 2, "disagree": 0}, "on_each_pair's_order": {"agree": 1, "disagree": 0}}, "r²SCAN+rVV10 against r²SCAN": {"on_each_member's_sign": {"agree": 2, "disagree": 0}, "on_each_pair's_order": {"agree": 1, "disagree": 0}, "mean_difference": -0.3, "mean_absolute_difference_as_percent_of_the_mean_size": 2.7, "mean_absolute_difference_in_changes_between_members_as_percent_of_their_mean_size": 2.2}, "PBEsol against r²SCAN": {"on_each_member's_sign": {"agree": 2, "disagree": 0}, "on_each_pair's_order": {"agree": 1, "disagree": 0}, "mean_difference": -0.99, "mean_absolute_difference_as_percent_of_the_mean_size": 9.0, "mean_absolute_difference_in_changes_between_members_as_percent_of_their_mean_size": 23.9}, "RPBE against r²SCAN": {"on_each_member's_sign": {"agree": 2, "disagree": 0}, "on_each_pair's_order": {"agree": 1, "disagree": 0}, "mean_difference": 0.925, "mean_absolute_difference_as_percent_of_the_mean_size": 8.4, "mean_absolute_difference_in_changes_between_members_as_percent_of_their_mean_size": 3.3}}}, {"quantity": "the lasting energy of the relaxed slab and of all that left it, in eV", "methods_and_checks": ["Single points in VASP on structures from one r²SCAN trajectory for each member, counted from the slab at rest and the projectile far away. All the methods share those structures, and what an impact leaves is partly chance, so their agreement doesn't make a jump between members a trend. No such energy has been checked against a measurement. The periodic cells are small, which can change what leaves and the damage. Such cells were tested against much larger ones with Ar, on a learned potential. Where either cell lost an atom off its top, both lost as many in about 70%. The counts of broken bonds differed by 28% of their mean. Bonds are judged by distance."], "members": [{"member": "a point 0.1 Å from the highest Hf atom", "note": "Its own record lists a doubt.", "r²SCAN": 3.61, "r²SCAN+rVV10": 3.51, "PBEsol": 3.71, "RPBE": 3.75}, {"member": "point 1 of an evenly scattered sequence", "r²SCAN": -0.01, "r²SCAN+rVV10": 0.02, "PBEsol": 0.0, "RPBE": -0.18}], "agreement": {"margin": 0.3, "all methods": {"on_each_member's_sign": {"agree": 1, "disagree": 0, "too_close_to_tell": 1}, "on_each_pair's_order": {"agree": 1, "disagree": 0}}, "r²SCAN+rVV10 against r²SCAN": {"on_each_member's_sign": {"agree": 1, "disagree": 0, "too_close_to_tell": 1}, "on_each_pair's_order": {"agree": 1, "disagree": 0}, "mean_difference": -0.035, "mean_absolute_difference_as_percent_of_the_mean_size": 3.6, "mean_absolute_difference_in_changes_between_members_as_percent_of_their_mean_size": 3.6}, "PBEsol against r²SCAN": {"on_each_member's_sign": {"agree": 1, "disagree": 0, "too_close_to_tell": 1}, "on_each_pair's_order": {"agree": 1, "disagree": 0}, "mean_difference": 0.055, "mean_absolute_difference_as_percent_of_the_mean_size": 3.0, "mean_absolute_difference_in_changes_between_members_as_percent_of_their_mean_size": 2.5}, "RPBE against r²SCAN": {"on_each_member's_sign": {"agree": 1, "disagree": 0, "too_close_to_tell": 1}, "on_each_pair's_order": {"agree": 1, "disagree": 0}, "mean_difference": -0.015, "mean_absolute_difference_as_percent_of_the_mean_size": 8.6, "mean_absolute_difference_in_changes_between_members_as_percent_of_their_mean_size": 8.6}}}]}